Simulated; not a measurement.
{"formula": "BaSi7N10", "space_group": "Pc", "property": "point defect", "of": {"defect": "P on Si's site", "site": ["Si", "2a", 0.4202, 0.0269, 0.3442]}, "method": {"name": "r²SCAN supercell at one k-point, searched from several starting structures in PBEsol, relaxed in VASP, given its energies by single points in our DFT code, corrected for its size, and set against HSE06's band edges", "program": "VASP 6.6.1 for the supercells' structures, with our DFT code for their energies, our DFT code for the band edges and the permittivity, and pydefect 0.10.1 for the correction", "known_error": "Twenty donors' levels were 0.15 eV from measured ones on average, but the seven deeper than 0.1 eV were 0.4 off and the worst 1.4; formation energies were 0.5 eV off for Schottky and Frenkel pairs, nearly all in halides, and a like calculation of neutral oxygen vacancies was 0.8 eV off. All those tests but the oxygen vacancies' had VASP's energies for the supercells, and not our DFT code's. The cells weren't relaxed again in our DFT code, which would usually change the energies only slightly."}, "notes": ["The remaining notes are on the crystal's structure and ground state.", "The gap in r²SCAN is typically 20 to 30% too narrow, by our tests."], "caution": "Some of these results are doubtful; see the notes after them.", "structure": {"cell": {"a": 6.873, "b": 6.718, "c": 9.626, "beta": 106.22}, "sites": [["Ba", "2a", 0.0003, 0.0947, 0.0009], ["Si", "2a", 0.1103, 0.3759, 0.3648], ["Si", "2a", 0.2932, 0.3655, 0.6798], ["Si", "2a", 0.4202, 0.0269, 0.3442], ["Si", "2a", 0.476, 0.3713, 0.9851], ["Si", "2a", 0.603, 0.0276, 0.6563], ["Si", "2a", 0.6635, 0.3814, 0.2888], ["Si", "2a", 0.8508, 0.3939, 0.5996], ["N", "2a", 0.0718, 0.3885, 0.5407], ["N", "2a", 0.2154, 0.159, 0.3417], ["N", "2a", 0.2559, 0.4156, 0.8487], ["N", "2a", 0.3913, 0.1324, 0.6963], ["N", "2a", 0.4616, 0.4629, 0.1487], ["N", "2a", 0.5137, 0.1171, 0.0003], ["N", "2a", 0.6379, 0.1307, 0.307], ["N", "2a", 0.6744, 0.4996, 0.9486], ["N", "2a", 0.8009, 0.1678, 0.6546], ["N", "2a", 0.881, 0.4223, 0.2352]], "relaxed_in": "r²SCAN", "starting_structure": "a calculated one from the Materials Project"}, "values": {"host_band_gap_eV": 5.27, "stable_charges": [1, -1], "transition_levels": [{"charges": "+1/-1", "above_valence_band_eV": 3.75, "below_conduction_band_eV": 1.52}], "formation_energy_with_fermi_level_at_valence_band_top_eV": {"+1": -1.95, "0": 2.34, "-1": 5.55}, "formation_energy_with_fermi_level_in_mid_gap_eV": 0.69, "growth_for_these_energies": {"favours_the_defect": "most", "chemical_potentials_from_elements_at_0_K_eV": {"P": -0.28, "Si": -1.58}, "in_equilibrium_with": ["solid Si₃N₄ from the Materials Project", "solid BaP₃ from the Materials Project", "solid BaP₂N₄ from the Materials Project"]}}, "ground_state": {"method": "r²SCAN", "program": "our DFT code", "energy_above_hull_meV_per_atom": 0, "magnetic_order": "none"}, "notes_on_the_results": {"notes": ["Charges from +1 to −1 were calculated, in a supercell of 72 atoms whose images lie 9.6 Å apart. There, at one mean-value k-point, away from Γ, VASP relaxed 13 defect structures with PBEsol, and then, with r²SCAN, the best at each charge that the defect held. A relaxation stops, often at its first step in the second functional, once it is predicted to gain under 4 meV more in the first or 8 meV in the second, and that gain is counted. One that runs out of steps may have up to 50 meV left. The size correction (after Kumagai and Oba) uses a static permittivity of 10.6 to 13.8 by axis. Of three sites it is on the one that is lowest at a charge of +1, by 0.26 and 0.32 eV in PBEsol. Its other charges were started only there, and on another site its levels may differ. Of the seven sites that Si has, only three were calculated.", "Aligned by the mean electrostatic potential, HSE06's valence-band top lies 0.64 eV below r²SCAN's, and its conduction-band bottom 0.17 eV above r²SCAN's, whose gap is 4.46 eV with the supercell's settings. Unless it is said below, a deep level stays put while those edges move, so its depth changes by that edge's shift.", "The formation energies and levels are from single points in our DFT code with r²SCAN, at the same k-point, on the structures that VASP relaxed: the perfect cell's and the defect's at charges of +1, 0 and −1. The elements' energies are our DFT code's too, as the chemical potentials are. The structures, the spins and the orbitals that decide which states count are VASP's. So are r²SCAN's own gap and band edges above.", "The level (+1/−1) takes more than one electron at once (negative U), and there the charge 0 lies 0.54 eV higher.", "At a charge of +1, it has 4 N at 1.57 to 1.69 Å, where Si had 4 N at 1.66 to 1.78 Å. At a charge of −1, it has 3 N at 1.65 to 1.74 Å, where Si had 4 N at 1.66 to 1.78 Å (of which 1 N is now 2.79 Å away), and lies 0.8 Å off the site.", "N₂ is taken as no richer than at 1000 K and 1 bar, and all else is at 0 K. With the Fermi level less than 1.95 eV above the valence-band top its energy is below zero, so it would form until it had pushed the Fermi level back.", "Only the nearest neighbours are listed, so longer bonds may be left out. HSE06 often makes so wide a gap too narrow, by a few tenths of an eV or, in the widest, by over 2 eV, so levels may lie further from one edge or both than is given, and one just inside the true gap may be missed. The edges' error also passes into the formation energies of charged states, and of those with a shallow or localised carrier."]}, "run_times": {"this_property": ["Our DFT code, r²SCAN single point, 5 runs: from 15 s (72 atoms, 1 k-point, charged cell) to 40 s (72 atoms, 1 k-point, spin-polarised) on 4 vCPUs, summing to 2.2 min.", "Our DFT code, HSE06 single point with band energies (36 atoms, 12 k-points, bands at 1 k-point): 98 s on 16 vCPUs (AMD EPYC).", "Our DFT code, r²SCAN single point with band energies (36 atoms, 48 k-points, bands at 4 k-points): 15 s on 16 vCPUs (AMD EPYC).", "Our DFT code, r²SCAN DFPT Γ-point phonons, permittivity and Born charges with their ground state (36 atoms, 24 k-points, further k-points of its own for the field's response): 1.8 min on 16 vCPUs (AMD EPYC).", "pydefect, finite-size charge corrections, 12 runs: 2 to 3 s each on 4 vCPUs (AMD EPYC), summing to 33 s.", "Its runs, timed or not, include those on the perfect crystal, and any on an element, but not those behind its hull of competing phases."]}}